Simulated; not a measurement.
{"formula": "Ba2RhPdBi4", "space_group": "Amm2", "property": "plasma frequency and Fermi velocity", "method": {"name": "r²SCAN+rVV10", "program": "The DFT code and BoltzTraP2 26.3.1", "known_error": "In our tests on 28 metals, its plasma frequencies missed the measured ones by 13% in the median and were mostly too high, most of all in the magnets Fe and FeSn, at 1.7 and 2.6 times the measured."}, "notes": ["BoltzTraP2 interpolated the bands from 384 irreducible k-points. The sums over the Fermi surface are at 300 K, without spin–orbit coupling. The plasma frequency is Drude's, unscreened. All electrons are taken to have one mean free path λ, which isn't calculated. Correlations that make electrons heavier are left out."], "values": {"plasma_frequency_eV": 2.94, "rms_fermi_velocity_1e5_m_per_s": 4.98, "resistivity_times_mean_free_path_1e-16_ohm_m2": 31.7, "lowest_plasma_frequency_eV": 1.93, "highest_plasma_frequency_eV": 3.92, "resistivity_times_mean_free_path_along_best_axis_1e-16_ohm_m2": 20.1, "resistivity_times_mean_free_path_along_worst_axis_1e-16_ohm_m2": 61.5}, "structure": {"cell": {"a": 5.046, "b": 4.958, "c": 19.21}, "sites": [["Ba", "2a", 0, 0, 0], ["Ba", "2b", 0.5, 0, 0.2146], ["Rh", "2a", 0, 0, 0.7967], ["Pd", "2b", 0.5, 0, 0.4231], ["Bi", "2a", 0, 0, 0.3577], ["Bi", "2a", 0, 0, 0.6586], ["Bi", "2b", 0.5, 0, 0.5639], ["Bi", "2b", 0.5, 0, 0.8553]], "relaxed_in": "r²SCAN+rVV10", "starting_structure": "a calculated one from the Open Quantum Materials Database"}, "ground_state": {"method": "r²SCAN+rVV10", "program": "dft", "energy_above_hull_meV_per_atom": 0, "magnetic_order": "none"}, "notes_on_the_results": {"notes": ["The plasma frequency is 3.92 eV along b, 2.60 along a and 1.93 along c, with a root mean square of 2.94. On their own k-mesh, these sums have 0.40 states per eV and atom at the Fermi level.", "The resistivity times λ is 20.1 × 10⁻¹⁶ Ω m² along b, 35.1 along a and 61.5 along c, with a harmonic mean of 31.7."]}, "run_times": {"this_property": ["r²SCAN+rVV10 single point with band energies, 5 runs (8 atoms, 216 k-points): from 16 s (bands at 65 k-points) to 31 s (bands at 320 k-points) on 16 vCPUs (AMD EPYC), summing to 1.9 min.", "BoltzTraP2, band interpolation and Boltzmann transport, 3 runs (8 atoms, 5 bands): from 3 s (65 irreducible k-points) to 4 s (384 irreducible k-points) on 4 vCPUs (Intel Xeon), summing to 10 s.", "Together these used 31 vCPU-minutes."]}}